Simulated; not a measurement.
{"material": "amorphous Sn₅₆Al₃₁Mg₁₃ oxide", "family": "amorphous oxide semiconductors", "design": {"base": "Sn", "second": "Al", "second_percent": 31, "third": "Mg", "third_percent": 13, "fourth": null, "fourth_percent": 0}, "nominal_atomic_percent": {"Al": 11.42, "Mg": 4.79, "O": 63.17, "Sn": 20.63}, "method": "One cell of this glass, which learned potentials quenched from the melt and DFT then relaxed. One cell's values scatter about the glass's. Springs kept the hot anions from pairing. So fast a quench leaves more disorder than a real glass has, and the composition may really crystallise or unmix. VASP then calculated the cells in r²SCAN+rVV10 at one k-point, without spin. A cell counts as relaxed if no force is over 0.15 eV/Å. A learned potential proposes how the ions follow a strain or a field, and directions in which it slides are pinned. That can leave one cell's modulus a fifth too high. The moduli are Voigt's averages, an upper bound. Neighbours are counted within 1.32 times the cation's usual distance to its three nearest anions, and their means are over the cations. The mean bond length averages each kind of bond's median. The formation energy is from the elements' crystals and molecules, whose runs had their own cutoff and k-meshes, with no correction. The electrons' responses are plain r²SCAN's. The spectrum is of independent electrons on a finer mesh, with the empty bands raised by HSE06's shift. Tauc's line is fitted where α is 30,000 to 200,000 per cm, and no gap is given where it ends well below the cells' lowest transitions. The index is at 633 nm, from ε∞ in a finite field, with that spectrum's dispersion.", "check_against_measurements": {"summary": "Against measurements on dense films and bulk glasses of oxides and oxynitrides, this method's mean error, and its root-mean-square error in a change, were: density 1% low and 5% (45 cases); Young's modulus 18% low and 21% (29 cases); index 1% high and 3% (34 cases); dielectric constant κ 3% low and 37% (76 cases); Tauc gap 13% low and 23% (31 cases, and 1 with no value). Over amorphous materials of all sorts, they were 1% high and 2% for 50 bond lengths, and 1% high and 13% for 53 coordination numbers. No formation energy or thermal conductivity was compared.", "properties": {"density": {"bar": "met", "least_change_taken_as_resolved": "12%"}, "Young's modulus": {"bar": "missed, with an error in a change of 21% (23% among films), against a bar of 11% and 64% for predicting no change", "least_change_taken_as_resolved": "26%"}, "refractive index": {"bar": "missed, with an error in a change of 4.1% among films, against a bar of 3.5% and 19% for predicting no change", "least_change_taken_as_resolved": "7%"}, "dielectric constant κ": {"bar": "missed, with an error in a change of 37% (45% among films), against a bar of 15% and 90% for predicting no change", "least_change_taken_as_resolved": "57%"}, "mean bond length": {"bar": "missed, with an error in a change of 2.7% among films, against a bar of 2% and 22% for predicting no change", "least_change_taken_as_resolved": "4%"}, "mean coordination number": {"bar": "missed, with an error in a change of 13% (15% among films), against a bar of 10% and 69% for predicting no change", "least_change_taken_as_resolved": "17%"}}}, "atoms_in_the_cell": {"Al": 12, "Mg": 5, "O": 65, "Sn": 21}, "density_g_per_cm3": 5.139, "youngs_modulus_gpa": 118.12, "mean_coordination": 5.184, "mean_bond_length_angstrom": 1.982, "formation_energy_ev_per_atom": -2.272, "static_dielectric_constant": 11.084, "refractive_index": 1.883, "bulk_modulus_gpa": 97.787, "shear_modulus_gpa": 45.477, "electronic_dielectric_constant": 3.425, "hse06_gap_between_levels_at_gamma_ev": 2.983, "failures": [], "structure_from_the_learned_potential": {"cubic_cell_side_angstrom": 10.892, "positions_angstrom": {"Al": [[4.897, 3.661, 8.448], [2.373, 1.614, 3.69], [2.721, 9.585, 9.066], [6.966, 1.668, 3.816], [8.062, 4.4, 7.287], [7.16, 5.515, 1.054], [2.253, 5.64, 8.808], [7.674, 5.002, 4.309], [4.265, 6.412, 6.618], [4.652, 3.959, 4.244], [10.159, 2.487, 3.861], [6.753, 8.85, 1.891]], "Mg": [[4.413, 7.407, 0.284], [8.62, 7.441, 6.466], [5.861, 1.655, 6.331], [10.642, 2.536, 7.083], [2.543, 2.391, 9.489]], "O": [[5.618, 7.59, 7.024], [5.346, 9.123, 0.824], [5.916, 5.245, 4.079], [2.532, 9.451, 7.178], [2.926, 6.334, 10.289], [2.594, 6.664, 7.368], [6.941, 8.795, 9.077], [3.48, 1.106, 2.441], [1.177, 0.107, 0.871], [4.547, 2.986, 10.029], [10.73, 9.706, 6.105], [4.261, 2.434, 7.191], [1.519, 7.976, 4.992], [6.029, 6.256, 10.64], [2.788, 8.898, 10.855], [4.315, 7.392, 4.949], [8.088, 9.647, 1.205], [10.62, 8.277, 0.772], [8.556, 2.197, 3.128], [1.126, 8.552, 9.01], [10.181, 10.201, 3.328], [0.825, 4.36, 6.241], [3.078, 2.928, 4.539], [6.33, 1.418, 2.157], [6.751, 7.059, 2.038], [10.405, 4.235, 3.77], [8.251, 4.067, 5.617], [6.368, 0.471, 8.177], [5.787, 2.668, 4.605], [4.263, 3.926, 2.417], [9.681, 1.051, 0.867], [0.546, 2.694, 9.82], [9.537, 3.864, 8.055], [6.205, 9.145, 3.537], [6.576, 3.731, 0.961], [7.138, 0.913, 10.57], [0.957, 5.894, 1.212], [8.901, 5.676, 0.249], [2.646, 0.458, 8.935], [10.404, 6.864, 3.47], [7.382, 0.789, 5.278], [4.782, 10.793, 6.169], [3.698, 6.687, 1.957], [10.276, 3.686, 1.117], [10.504, 6.87, 6.494], [6.74, 3.254, 7.916], [4.52, 9.386, 8.885], [2.39, 3.142, 0.786], [9.295, 1.038, 7.781], [5.041, 5.436, 8.081], [10.181, 1.591, 5.35], [4.379, 0.585, 0.148], [2.183, 0.301, 4.873], [4.009, 4.883, 5.731], [7.909, 9.296, 6.508], [0.54, 5.804, 9.384], [2.826, 4.069, 8.409], [0.763, 1.95, 2.983], [2.327, 9.202, 2.835], [1.629, 1.95, 7.013], [7.94, 6.091, 7.812], [2.072, 5.556, 3.717], [7.848, 6.705, 4.881], [8.114, 4.973, 2.602], [8.536, 2.991, 10.218]], "Sn": [[9.054, 0.034, 6.04], [0.284, 5.711, 4.902], [1.163, 7.4, 10.698], [1.068, 8.112, 7.036], [2.639, 3.576, 6.403], [2.642, 4.92, 1.742], [6.157, 7.26, 4.023], [2.873, 7.408, 3.61], [0.596, 2.068, 0.888], [5.852, 10.307, 10.149], [7.994, 2.237, 1.139], [9.994, 10.024, 1.354], [10.094, 4.303, 9.949], [3.085, 10.397, 1.297], [0.878, 9.793, 4.336], [4.834, 2.443, 1.081], [7.81, 1.742, 8.861], [5.987, 9.563, 7.236], [6.413, 6.82, 8.807], [2.993, 0.499, 6.897], [9.976, 5.502, 2.073]]}}, "structure_relaxed_by_dft": {"cubic_cell_side_angstrom": 10.873, "positions_angstrom": {"Al": [[4.889, 3.656, 8.432], [2.362, 1.613, 3.677], [2.713, 9.568, 9.047], [6.949, 1.657, 3.809], [8.047, 4.397, 7.273], [7.145, 5.515, 1.058], [2.255, 5.622, 8.8], [7.66, 4.992, 4.299], [4.26, 6.401, 6.612], [4.643, 3.953, 4.238], [10.134, 2.485, 3.855], [6.73, 8.843, 1.896]], "Mg": [[4.406, 7.388, 0.281], [8.612, 7.437, 6.459], [5.847, 1.641, 6.319], [10.629, 2.525, 7.071], [2.559, 2.378, 9.486]], "O": [[5.613, 7.577, 7.011], [5.311, 9.113, 0.84], [5.905, 5.237, 4.064], [2.531, 9.426, 7.162], [2.93, 6.313, 10.279], [2.589, 6.647, 7.362], [6.935, 8.782, 9.08], [3.469, 1.109, 2.426], [1.172, 0.097, 0.882], [4.551, 2.987, 10.018], [10.71, 9.68, 6.092], [4.258, 2.421, 7.186], [1.515, 7.949, 4.985], [6.018, 6.253, 10.629], [2.773, 8.878, 10.828], [4.307, 7.385, 4.952], [8.057, 9.642, 1.19], [10.583, 8.265, 0.758], [8.534, 2.193, 3.121], [1.119, 8.536, 8.991], [10.147, 10.161, 3.325], [0.818, 4.344, 6.232], [3.076, 2.919, 4.531], [6.311, 1.403, 2.154], [6.733, 7.057, 2.038], [10.385, 4.228, 3.757], [8.24, 4.059, 5.606], [6.361, 0.482, 8.149], [5.779, 2.663, 4.6], [4.249, 3.916, 2.417], [9.659, 1.055, 0.863], [0.547, 2.682, 9.788], [9.517, 3.847, 8.039], [6.205, 9.145, 3.548], [6.562, 3.732, 0.972], [7.13, 0.915, 10.548], [0.969, 5.913, 1.229], [8.883, 5.681, 0.234], [2.632, 0.458, 8.913], [10.384, 6.867, 3.464], [7.369, 0.777, 5.269], [4.769, 10.767, 6.151], [3.703, 6.673, 1.957], [10.282, 3.698, 1.106], [10.482, 6.843, 6.488], [6.729, 3.262, 7.909], [4.514, 9.372, 8.873], [2.387, 3.141, 0.774], [9.279, 1.026, 7.768], [5.038, 5.429, 8.069], [10.163, 1.578, 5.338], [4.369, 0.588, 0.131], [2.174, 0.294, 4.852], [4.005, 4.877, 5.721], [7.894, 9.278, 6.51], [0.545, 5.788, 9.378], [2.826, 4.053, 8.397], [0.754, 1.948, 2.973], [2.33, 9.18, 2.824], [1.62, 1.933, 6.966], [7.936, 6.083, 7.808], [2.07, 5.536, 3.71], [7.838, 6.691, 4.884], [8.107, 4.975, 2.595], [8.516, 2.996, 10.203]], "Sn": [[9.039, 0.023, 6.026], [0.281, 5.696, 4.89], [1.162, 7.398, 10.682], [1.06, 8.092, 7.023], [2.635, 3.568, 6.392], [2.642, 4.916, 1.732], [6.149, 7.255, 4.031], [2.873, 7.39, 3.608], [0.595, 2.061, 0.873], [5.85, 10.288, 10.141], [7.969, 2.23, 1.137], [9.969, 10.009, 1.346], [10.078, 4.298, 9.929], [3.091, 10.372, 1.289], [0.876, 9.766, 4.321], [4.82, 2.434, 1.085], [7.801, 1.749, 8.84], [5.973, 9.55, 7.227], [6.407, 6.808, 8.797], [2.983, 0.492, 6.874], [9.962, 5.509, 2.06]]}}, "run_times": ["melt and quench on the learned potential PET-MAD-S 1.6 (with VASP's single points, to correct its pressure), 6 runs (98 to 103 atoms): 2,832 to 5,328 s each on 16 vCPUs (AMD EPYC, Intel Xeon).", "r²SCAN+rVV10 relaxation in VASP, 6 runs (98 to 103 atoms): 426 to 1,554 s each on 16 vCPUs (AMD EPYC, Intel Xeon).", "r²SCAN response to a field in VASP, 4 runs (98 to 103 atoms): 1,098 to 2,413 s each on 16 vCPUs (AMD EPYC, Intel Xeon).", "r²SCAN+rVV10 force constants in VASP, 4 runs (98 to 103 atoms): 693 to 1,001 s each on 16 vCPUs (AMD EPYC).", "r²SCAN+rVV10 elastic constants in VASP, 6 runs (98 to 103 atoms): 1,275 to 1,619 s each on 16 vCPUs (AMD EPYC, Intel Xeon).", "HSE06 levels in VASP, 4 runs (98 to 103 atoms): 177 to 255 s each on 16 vCPUs (AMD EPYC, Intel Xeon).", "r²SCAN optical spectrum in VASP, 4 runs (98 to 103 atoms): 958 to 1,562 s each on 16 vCPUs (AMD EPYC, Intel Xeon)."]}